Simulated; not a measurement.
{"formula": "RhSb2", "space_group": "P2_1/c", "property": "point defect", "of": {"defect": "interstitial H"}, "method": {"name": "r²SCAN supercell at one k-point, searched from several starting structures in PBEsol, corrected for its size, and set against HSE06's band edges", "program": "VASP 6.6.1, with our DFT code for the band edges and the permittivity, and pydefect 0.10.1 for the correction", "known_error": "Hydrogen's levels were 0.07 eV from measured ones on average in eight semiconductors; formation energies were 0.5 eV off for Schottky and Frenkel pairs, nearly all in halides, and a like calculation of neutral oxygen vacancies was 0.8 eV off; those tests had no host whose gap r²SCAN closes."}, "notes": ["Charges from +1 to −1 were calculated, in a supercell of 48 atoms whose images lie 9.7 Å apart. There, at one mean-value k-point, away from Γ, VASP relaxed 13 defect structures with PBEsol, and then, with r²SCAN, the best at each charge that the defect held. A relaxation stops, often at its first step in the second functional, once it is predicted to gain under 4 meV more in the first or 8 meV in the second, and that gain is counted. One that runs out of steps may have up to 50 meV left. The size correction (after Kumagai and Oba) uses a static permittivity of 32 to 35 by axis, from our DFT code's perturbation theory with r²SCAN. That functional gives this crystal a direct gap of only 0.18 eV, so the permittivity is a rough one, from a coarse k-mesh that avoids the points of high symmetry.", "This method can miss carriers that trap themselves on low-spin Co in its oxides, so it may miss one on Rh here, and a shallow level may in truth be deep.", "H₂ is taken as no richer than at 1000 K and 1 bar, and all else is at 0 K."], "caution": "Some of these results are doubtful; see the notes after them.", "values": {"host_band_gap_eV": 0.12, "stable_charges": [1, 0], "transition_levels": [{"charges": "+1/0", "above_valence_band_eV": 0.11, "below_conduction_band_eV": 0.01, "kind": "shallow donor"}], "formation_energy_with_fermi_level_at_valence_band_top_eV": {"+1": 1.28, "0": 1.39}, "formation_energy_with_fermi_level_in_mid_gap_eV": 1.34, "growth_for_these_energies": {"favours_the_defect": "most", "chemical_potentials_from_elements_at_0_K_eV": {"H": -0.71}, "in_equilibrium_with": ["H₂ gas at 1000 K and 1 bar"]}}, "structure": {"cell": {"a": 6.661, "b": 6.606, "c": 6.738, "beta": 116.21}, "sites": [["Rh", "4e", 0.2288, -0.0001, 0.2133], ["Sb", "4e", 0.1552, 0.1378, 0.8252], ["Sb", "4e", 0.349, 0.6357, 0.1274]], "relaxed_in": "r²SCAN", "starting_structure": "a measured one from the Crystallography Open Database"}, "ground_state": {"method": "r²SCAN", "program": "our DFT code", "energy_above_hull_meV_per_atom": 0, "magnetic_order": "none"}, "notes_on_the_results": {"notes": ["Aligned by the mean electrostatic potential, HSE06's valence-band top lies 0.16 eV below r²SCAN's, and its conduction-band bottom 0.11 eV below r²SCAN's, whose gap is 0.07 eV with the supercell's settings. Spin–orbit coupling is left out, and may narrow that gap by up to a few tenths of an eV. Unless it is said below, a deep level stays put while those edges move, so its depth changes by that edge's shift.", "The level (+1/0) is shallow: no deeper state of its electron was found by a search that began in PBEsol, and a hydrogen-like model with a calculated band mass of 0.51 free-electron masses binds it by under 0.01 eV.", "At a charge of +1, it has 1 Rh at 1.63 Å.", "With the Fermi level at the valence-band top, the formation energy is 1.83 eV at a charge of −1. By these runs that charge is never stable, and in a larger cell the defect may not keep it.", "The level (+1/0) lies so near the valence-band top that the charge +1 may not be stable. Only its likeliest places were calculated, so a lower one may have been missed. Only the nearest neighbours are listed, so longer bonds may be left out.", "The remaining notes are on the crystal's structure and ground state.", "In r²SCAN, a gap as narrow as this crystal's is often half the real one, or less."]}, "run_times": {"this_property": ["Our DFT code, r²SCAN single point, 2 runs (12 atoms): 11 s (32 k-points) and 26 s (144 k-points) on 4 vCPUs (AMD EPYC).", "Our DFT code, r²SCAN single point with band energies, 2 runs (12 atoms, 96 k-points): 9 s (bands at 56 k-points) and 18 s (bands at 155 k-points) on 16 vCPUs (AMD EPYC).", "Our DFT code, r²SCAN single point with band energies, 3 runs (12 atoms): from 13 s (72 k-points, bands at 4 k-points) to 20 s (96 k-points, bands at 20 k-points) on 4 vCPUs (AMD EPYC), summing to 51 s.", "Our DFT code, HSE06 single point with band energies, 3 runs (12 atoms, 64 k-points): from 4.1 min (bands at 5 k-points) to 5.5 min (bands at 7 k-points) on 16 vCPUs (AMD EPYC), summing to 14 min.", "Our DFT code, r²SCAN DFPT permittivity and Born charges with their ground state (12 atoms, 36 k-points): 4.1 min on 16 vCPUs (AMD EPYC).", "Our DFT code, r²SCAN DFPT Γ-point phonons with their ground state (12 atoms, 36 k-points): 15 min on 16 vCPUs (AMD EPYC).", "pydefect, finite-size charge corrections, 14 runs: 2 to 4 s each on 4 vCPUs (Intel Xeon), summing to 31 s.", "Its runs, timed or not, include those on the perfect crystal, and any on an element, but not those behind its hull of competing phases."]}}